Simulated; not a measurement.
{"formula": "Ti5Si3", "space_group": "P6_3/mcm", "property": "dilute substitutional solute", "of": {"solute": "Hf"}, "method": {"name": "r²SCAN supercell, relaxed in a fixed cell and corrected for its strain", "program": "dft", "known_error": "In pure non-magnetic metals, plain r²SCAN missed 22 measured heats of solution by 0.13 eV on average and up to 0.5, 32 changes of volume by 0.6 Å³ and up to 3.8, with transition metals' the worst, and 18 bindings with a vacancy by 0.07 eV and up to 0.2, and all three heats at saturation were 0.3 to 0.7 eV too high; no compound was checked."}, "notes": ["One atom of Hf took the place of one of Ti or Si in a supercell of 96 atoms that repeats every 10.2 Å, and the atoms were relaxed in the fixed cell. Each of three unlike sites was calculated.", "No site between the atoms was calculated. Each relaxation kept its starting symmetry, so a lower form with less would have been missed. Zero-point motion and the entropy of vibrations are left out.", "An element's sites are numbered in the order in which the structure lists them."], "values": {"replaces": "Ti", "site": ["Ti", "6g", 0.2506, 0, 0.25], "heat_of_solution_from_its_element_eV": -0.81, "chemical_potential_of_the_replaced_atom_for_that_heat_from_its_element_eV": -0.71, "heat_of_solution_at_saturation_eV": 0.07, "change_of_volume_Å3_per_solute_atom": 4.1}, "structure": {"cell": {"a": 7.445, "c": 5.112}, "sites": [["Ti", "4d", "1/3", "2/3", 0], ["Ti", "6g", 0.2506, 0, 0.25], ["Si", "6g", 0.6081, 0, 0.25]], "relaxed_in": "r²SCAN", "starting_structure": "a measured one from the Crystallography Open Database"}, "ground_state": {"method": "r²SCAN", "program": "dft", "energy_above_hull_meV_per_atom": 0, "magnetic_order": "none"}, "notes_on_the_results": {"notes": ["Its heat of solution on Ti2 is −0.81 eV, counted from hcp Hf (space group P6_3/mmc), so dissolving it gives off heat. That is for the growth of the host that favours the solute most, with a chemical potential, counted from the element at 0 K, of −0.71 eV for Ti, in equilibrium with solid Ti₅Si₄ from the Materials Project. It would be −0.03 eV on Ti1 and 2.01 eV on Si, in the growth that favours each. At saturation the heat on Ti2 is 0.07 eV, with chemical potentials, counted from the elements at 0 K, of −0.42 eV for Hf and −0.25 eV for Ti, in equilibrium with solid Hf₃Ti₂Si₃ from our own calculations. The higher that is, the less dissolves.", "Relaxing moves the nearest atoms: 5 Si by 0.04 Å outwards on average. By the cell's stress and the host's bulk modulus, each atom of Hf would swell the crystal by 4.1 Å³, or 27% of a mean atom's volume. No moment was put on the solute."]}, "run_times": {"this_property": ["Choice of a supercell: 2 s on 16 vCPUs (Intel Xeon).", "r²SCAN single point, 9 runs: from 11 s (16 atoms, 900 k-points) to 7.1 min (96 atoms, 150 k-points) on 16 vCPUs, summing to 32 min.", "r²SCAN relaxation in a fixed cell, 6 runs (96 atoms, 3×3×3 k-mesh): from 1.7 min (4 steps) to 2.9 min (6 steps) on 16 vCPUs (AMD EPYC), summing to 13 min.", "Together these used 12 vCPU-hours.", "Its runs, timed or not, include those on the perfect crystal, but not any shared ones behind its elements' energies and its competing phases."]}}